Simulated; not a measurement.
{"formula": "BaAlGeF", "space_group": "P4/nmm", "property": "optical response and colour of a metal", "method": {"name": "r²SCAN", "program": "dft", "known_error": "In our tests on 21 metals, its reflectance near 633 nm missed the measured one by 4 percentage points in the median, but by 19 to 28 in copper, TiN and AuAl₂, and in an earlier test by 38 in VN."}, "notes": ["The spectrum is that of independent particles, without local fields or spin–orbit coupling. The free electrons' damping isn't calculated, but taken as 0.1 eV. The transitions between bands are smeared by 0.1 eV, and their lifetimes, which would smooth peaks and dips, are left out.", "A reflectance is a flat surface's at normal incidence, and the colour is that of its mirror reflection in daylight. They and ε are means over polarisations. The film is free-standing and has that mean ε, and the sunlight is AM1.5G. The sphere is far smaller than the wavelength, and a value for a range is a mean over photon energy.", "The lowest plasmon is taken as the first energy at which ε₁ rises through zero with an ε₂ under 2, or under 5 if that zero is sharp. The strongest peak of energy loss can lie far higher."], "caution": "The crystal's structure or ground state is in some doubt; see the notes after the results.", "structure": {"origin_choice": 2, "cell": {"a": 4.227, "c": 9.894}, "sites": [["Ba", "2c", 0.25, 0.25, 0.3418], ["Al", "2a", 0.75, 0.25, 0], ["Ge", "2c", 0.25, 0.25, 0.8452], ["F", "2b", 0.75, 0.25, 0.5]], "relaxed_in": "r²SCAN", "starting_structure": "a calculated one from the Materials Project"}, "values": {"unscreened_plasma_energy_of_free_electrons_eV": 1.5, "least_unscreened_plasma_energy_over_polarisations_eV": 0.08, "polarisation_of_plasmon_and_onset": "across c", "lowest_plasmon_eV": 0.5, "interband_onset_eV": null, "width_of_clear_window_above_plasmon_eV": 0.06, "reflectance_percent": {"450 nm": 47, "550 nm": 34, "633 nm": 31, "650 nm": 31}, "permittivity_at_633_nm": {"ε1": 12, "ε2": 1.9}, "interband_ε2": {"0.5 eV": 0.29, "0.75 eV": 4.8, "1 eV": 1.6, "1.25 eV": 1.8, "1.5 eV": 1.4, "2 eV": 1.9, "3 eV": 14, "5 eV": 6.7}, "colour_CIELAB": {"L*": 65, "a*": 2, "b*": -13, "C*": 14}, "sunlight_absorbed_by_an_opaque_piece_percent": 68, "daylight_through_a_10_nm_film_percent": 54, "width_of_hyperbolic_range_eV": 0.15, "absorption_of_a_small_sphere_in_water_um2_per_um3": {"400 to 700 nm": 3.3, "700 to 1350 nm": 1.4}, "mean_interband_ε2_from_800_to_2500_nm": 2.1}, "ground_state": {"method": "r²SCAN", "program": "dft", "energy_above_hull_meV_per_atom": 0, "magnetic_order": "none"}, "notes_on_the_results": {"notes": ["The free electrons' plasma energy is 1.50 eV (1.8 across c and 0.1 along c). The plasmon is given for light polarised across c, where the crystal conducts best. With the transitions between bands, the lowest plasmon lies at 0.50 eV, where that polarisation's ε₁ rises through zero and ε₂, with the free electrons' part, is 3.0. With such a loss a zero counts only if its width is under a fifth of its energy, and this one's width is 0.08 eV, which depends on the assumed damping. By axis, the lowest plasmons are: 0.50 eV across c and none under 8 eV along c.", "Up to 8 eV, the mean ε₂ of the transitions between bands has local peaks of 4.9 at 0.8 eV, 19 at 2.8 eV and 30 at 4.0 eV. For light polarised across c, the ε₂ of the transitions between bands is already over 1 at 0.3 eV, the lowest energy that is looked at, so no onset is given. But it falls under 1 higher up. Counting only energies below 5 eV, it stays there longest from 0.32 eV, and that stretch ends at 0.56 eV. It stays under 1 from the plasmon up to 0.56 eV, which is a clear window of 0.06 eV, less than the transitions are smeared by.", "At 633 nm, depending on the polarisation, it reflects 33% across c and 28% along c, a contrast of 5 points.", "Between 0.5 and 5 eV, a small sphere of it in water absorbs with its most prominent peak at 3.33 eV, where its cross-section for each volume is 15 μm² per μm³ and ε is 2.8 + 13i for the polarisation that absorbs most. By 5 eV that cross-section has risen further, to 66. The sphere's plasmon needs ε₁ near −3.5 and a small ε₂.", "From 0.3 eV, the lowest energy that is looked at, to 0.45 eV the crystal is hyperbolic: ε₁ is negative for one polarisation and positive for another, and in both larger in size than ε₂. The loss matters least at 0.30 eV, where ε is −27 + 12i across c and 8.0 + 0.06i along c. Its upper end is set by the negative ε₁, and just beyond it ε is −3.4 + 3.7i across c.", "The remaining notes are on the crystal's structure and ground state.", "The ground state's bands, in r²SCAN, touch or overlap only slightly, and that functional can close a real gap."]}, "run_times": {"this_property": ["r²SCAN single point with independent-particle optics (8 atoms, 300 k-points, 61 empty bands): 7.6 min on 4 vCPUs (AMD EPYC)."]}}